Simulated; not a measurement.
{"material": "amorphous Ga₂₉Se₅₅S₁₆", "family": "infrared chalcogenide glasses", "design": {"base": "Se", "second": "S", "second_percent": 16, "third": "Ga", "third_percent": 29, "fourth": null, "fourth_percent": 0}, "nominal_atomic_percent": {"Ga": 29.0, "S": 16.0, "Se": 55.0}, "method": "One cell of this glass, which learned potentials quenched from the melt and DFT then relaxed. One cell's values scatter about the glass's. The melts were cooled under a load, which was chosen to bring six trial glasses near their measured densities. So fast a quench leaves more disorder than a real glass has, and the composition may really crystallise or unmix. VASP then calculated the cells in r²SCAN+rVV10 at one k-point, without spin. A cell counts as relaxed if no force is over 0.15 eV/Å. A learned potential proposes how the ions follow a strain or a field, and directions in which it slides are pinned. That can leave one cell's modulus a fifth too high. The moduli are Voigt's averages, an upper bound. Neighbours are counted within 0.4 Å of the sum of their covalent radii but not across four-membered rings, and their means are over the atoms. The mean bond length averages each kind of bond's median. The formation energy is from the elements' crystals and molecules, whose runs had their own cutoff and k-meshes, with no correction. The electrons' responses are plain r²SCAN's. The spectrum is of independent electrons on a finer mesh, with the empty bands raised by HSE06's shift. Tauc's line is fitted where α is 100,000 to 400,000 per cm. The index is at 1550 nm, from that spectrum alone. The index leaves out the defects' absorption, below the Tauc gap or under 0.25 eV in r²SCAN. A nearly gapless cell's index can be a fifth from the others'.", "check_against_measurements": {"summary": "Against measurements on chalcogenide films and glasses, this method's mean error, and its root-mean-square error in a change, were: density 3% low and 4% (32 cases, and 1 with no value); Young's modulus 14% low and 20% (32 cases); index 7% high and 11% (18 cases); dielectric constant κ 4% high and 24% (8 cases, and 2 with no value); Tauc gap 22% low and 29% (27 cases). Over amorphous materials of all sorts, they were 1% high and 2% for 50 bond lengths, and 1% high and 13% for 53 coordination numbers. Between like materials the Tauc gap did no better than predicting no change. There were too few cases to judge dielectric constant κ. No formation energy or thermal conductivity was compared.", "properties": {"density": {"bar": "met", "least_change_taken_as_resolved": "10%"}, "Young's modulus": {"bar": "missed, with an error in a change of 20%, against a bar of 13% and 44% for predicting no change", "least_change_taken_as_resolved": "22%"}, "refractive index": {"bar": "missed, with an error in a change of 11%, against a bar of 3.5% and 22% for predicting no change", "least_change_taken_as_resolved": "13%"}, "mean bond length": {"bar": "missed, with an error in a change of 2.7% among films, against a bar of 2% and 22% for predicting no change", "least_change_taken_as_resolved": "4%"}, "mean coordination number": {"bar": "missed, with an error in a change of 13% (15% among films), against a bar of 10% and 69% for predicting no change", "least_change_taken_as_resolved": "17%"}}, "failed": {"Tauc gap, between like materials": "an error in a change of 29%, against a bar of 9% and 24% for predicting no change"}}, "atoms_in_the_cell": {"Ga": 30, "S": 16, "Se": 56}, "density_g_per_cm3": 4.125, "youngs_modulus_gpa": 21.209, "mean_coordination": 2.824, "mean_bond_length_angstrom": 2.375, "formation_energy_ev_per_atom": -0.425, "bulk_modulus_gpa": 17.325, "shear_modulus_gpa": 8.183, "failures": [], "structure_from_the_learned_potential": {"cubic_cell_side_angstrom": 14.061, "positions_angstrom": {"Ga": [[2.302, 1.815, 6.95], [4.634, 3.018, 10.254], [6.981, 13.848, 10.268], [11.144, 13.55, 5.852], [10.188, 12.843, 9.448], [12.495, 10.857, 4.268], [3.225, 10.663, 0.15], [1.668, 11.706, 3.004], [7.136, 10.578, 0.917], [13.783, 6.91, 13.183], [10.624, 5.093, 7.767], [3.156, 13.699, 9.746], [13.112, 7.096, 9.668], [1.037, 8.391, 1.864], [13.923, 4.638, 6.554], [4.893, 13.124, 2.114], [2.32, 1.076, 3.371], [4.566, 11.198, 10.449], [9.337, 10.435, 6.255], [7.331, 10.717, 8.58], [2.261, 8.767, 10.663], [5.044, 2.488, 1.199], [2.109, 7.44, 7.457], [5.895, 1.623, 4.418], [12.4, 7.916, 6.334], [2.283, 5.294, 10.417], [13.933, 0.648, 9.687], [4.558, 9.442, 3.153], [12.899, 0.072, 3.015], [8.189, 14.0, 6.772]], "S": [[12.642, 11.937, 6.233], [12.455, 12.742, 10.039], [10.217, 0.395, 7.849], [11.343, 7.305, 8.25], [0.757, 5.877, 8.617], [0.842, 13.506, 4.106], [5.276, 11.774, 0.27], [3.466, 0.72, 1.377], [8.877, 13.197, 11.218], [6.689, 12.945, 8.149], [3.353, 8.699, 1.324], [4.381, 5.136, 9.716], [6.422, 9.973, 10.474], [2.847, 10.575, 11.908], [6.714, 0.065, 2.913], [1.561, 11.965, 0.801]], "Se": [[1.319, 3.289, 11.264], [2.032, 6.928, 12.169], [3.767, 0.669, 5.245], [12.187, 11.982, 2.231], [0.438, 0.437, 7.405], [6.979, 1.371, 0.149], [10.862, 9.085, 4.846], [7.187, 5.506, 7.115], [13.802, 1.557, 1.372], [3.738, 8.27, 8.92], [9.198, 5.538, 5.912], [9.493, 7.065, 2.042], [1.432, 14.032, 11.329], [14.047, 9.364, 9.593], [7.164, 9.47, 6.541], [9.034, 12.5, 5.049], [10.614, 3.999, 2.137], [11.363, 0.298, 13.065], [7.517, 5.961, 2.613], [13.2, 6.227, 4.949], [7.475, 7.181, 8.676], [5.304, 3.649, 3.261], [12.449, 12.446, 12.233], [9.688, 4.322, 9.835], [7.481, 2.066, 6.102], [8.836, 12.232, 1.383], [8.367, 3.676, 2.636], [12.799, 2.064, 12.618], [10.66, 4.421, 13.915], [0.662, 9.68, 3.967], [4.973, 13.406, 11.464], [4.127, 1.478, 8.499], [3.26, 11.687, 8.527], [4.104, 8.781, 5.408], [6.971, 2.302, 10.309], [12.18, 3.327, 7.39], [13.67, 9.047, 0.11], [0.807, 2.853, 3.059], [12.526, 2.542, 10.257], [3.145, 6.625, 5.493], [6.875, 9.189, 2.815], [12.182, 6.231, 11.589], [8.165, 5.927, 10.611], [13.78, 5.169, 0.768], [3.963, 11.703, 3.841], [11.553, 1.332, 4.474], [1.367, 6.04, 2.191], [0.391, 9.266, 7.226], [8.456, 9.588, 13.185], [3.339, 2.525, 12.316], [1.971, 3.879, 5.856], [7.707, 2.833, 12.549], [9.797, 10.585, 8.675], [9.694, 6.712, 13.847], [4.169, 4.181, 13.765], [10.186, 10.571, 0.419]]}}, "structure_relaxed_by_dft": {"cubic_cell_side_angstrom": 14.143, "positions_angstrom": {"Ga": [[2.363, 1.814, 6.972], [4.755, 3.056, 10.302], [6.988, 13.949, 10.286], [11.148, 13.625, 5.853], [10.218, 12.929, 9.464], [12.509, 10.977, 4.343], [3.127, 10.667, 0.116], [1.673, 11.8, 3.012], [7.015, 10.488, 0.937], [14.125, 7.008, 13.242], [10.752, 5.077, 7.92], [3.159, 13.842, 9.864], [13.261, 7.131, 9.769], [0.85, 8.586, 1.951], [14.112, 4.62, 6.677], [4.898, 13.179, 2.064], [2.324, 1.046, 3.387], [4.574, 11.334, 10.52], [9.339, 10.46, 6.331], [7.351, 10.782, 8.636], [2.293, 8.904, 10.604], [5.115, 2.471, 1.193], [2.067, 7.494, 7.491], [5.948, 1.56, 4.381], [12.49, 7.994, 6.455], [2.408, 5.319, 10.482], [13.994, 0.687, 9.76], [4.473, 9.447, 3.068], [13.007, 0.018, 2.968], [8.185, 14.04, 6.79]], "S": [[12.681, 12.063, 6.305], [12.462, 12.912, 10.167], [10.217, 0.406, 7.858], [11.459, 7.296, 8.374], [0.808, 5.883, 8.682], [0.827, 13.562, 4.141], [5.218, 11.745, 0.241], [3.481, 0.719, 1.38], [8.835, 13.13, 11.229], [6.677, 12.998, 8.181], [3.145, 8.681, 1.315], [4.516, 5.189, 9.783], [6.39, 10.03, 10.524], [2.83, 10.668, 11.95], [6.753, 14.109, 2.886], [1.513, 12.03, 0.802]], "Se": [[1.43, 3.35, 11.405], [2.21, 7.069, 12.142], [3.788, 0.653, 5.246], [12.097, 12.042, 2.285], [0.351, 0.612, 7.435], [6.997, 1.309, 0.115], [10.94, 9.14, 4.969], [7.285, 5.508, 7.306], [13.991, 1.437, 1.281], [3.758, 8.342, 8.858], [9.278, 5.418, 6.066], [9.743, 7.108, 2.328], [1.388, 0.007, 11.407], [14.123, 9.434, 9.654], [7.177, 9.47, 6.629], [9.04, 12.512, 5.086], [11.058, 4.005, 2.144], [10.93, 0.76, 12.749], [7.826, 5.742, 2.565], [13.153, 6.169, 5.092], [7.733, 7.22, 8.811], [5.483, 3.621, 3.235], [12.239, 12.993, 12.397], [9.927, 4.313, 10.054], [7.513, 2.013, 6.079], [8.786, 12.123, 1.322], [8.839, 3.551, 2.732], [12.635, 2.363, 12.692], [10.844, 4.58, 14.06], [0.598, 9.818, 4.048], [5.002, 13.519, 11.55], [4.146, 1.505, 8.562], [3.237, 11.839, 8.614], [3.894, 8.898, 5.332], [7.082, 2.297, 10.32], [12.294, 3.309, 7.402], [13.639, 9.074, 0.112], [0.765, 2.787, 3.027], [12.771, 2.768, 10.28], [2.983, 6.74, 5.403], [6.73, 8.948, 2.682], [12.447, 6.261, 11.747], [8.334, 5.918, 10.723], [0.465, 5.191, 0.657], [3.98, 11.732, 3.797], [11.577, 1.274, 4.392], [0.854, 6.237, 2.663], [0.359, 9.338, 7.269], [8.298, 9.445, 13.187], [3.475, 2.535, 12.376], [2.027, 3.874, 5.854], [7.816, 2.744, 12.612], [9.832, 10.647, 8.73], [10.036, 6.963, 0.053], [4.248, 4.19, 13.862], [10.029, 10.618, 0.042]]}}, "run_times": ["melt and quench on a learned NEP in LAMMPS, and an anneal on PET-MAD-S 1.6, 6 runs (98 to 102 atoms): 715 to 1,425 s each on 4 vCPUs (AMD EPYC, Intel Xeon).", "r²SCAN+rVV10 relaxation in VASP, 6 runs (98 to 102 atoms): 898 to 2,206 s each on 16 vCPUs (AMD EPYC, Intel Xeon).", "a step, with no result, 4 runs: 56 to 243 s each on 16 vCPUs (AMD EPYC, Intel Xeon).", "r²SCAN+rVV10 elastic constants in VASP, 6 runs (98 to 102 atoms): 1,125 to 2,101 s each on 16 vCPUs (AMD EPYC, Intel Xeon).", "HSE06 levels in VASP, 4 runs (98 to 102 atoms): 263 to 1,468 s each on 16 vCPUs (AMD EPYC, Intel Xeon).", "r²SCAN optical spectrum in VASP, 4 runs (98 to 102 atoms): 402 to 1,416 s each on 16 vCPUs (AMD EPYC, Intel Xeon)."]}